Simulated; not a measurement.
{"formula": "Sr4BiP2", "space_group": "I-42d", "property": "band gap", "method": {"name": "HSE06, without phonons or spin–orbit coupling", "program": "dft", "known_error": "In our tests HSE06 closed several narrow gaps, of up to 0.3 eV, and an optical one of 0.75 eV. A zero can also be false where the real crystal has a lower symmetry."}, "caution": "The crystal's structure or ground state is in some doubt; see the notes after the results.", "structure": {"cell": {"a": 9.566, "c": 9.455}, "sites": [["Sr", "16e", 0.0726, 0.1724, 0.3169], ["Bi", "4a", 0, 0, 0], ["P", "8d", 0.3764, 0.25, 0.125]], "relaxed_in": "r²SCAN+rVV10", "starting_structure": "a calculated one from the Alexandria database"}, "values": {"band_gap_eV": 0.0, "band_gap_with_spin_orbit_eV": null}, "ground_state": {"method": "r²SCAN+rVV10", "program": "dft", "energy_above_hull_meV_per_atom": 96, "band_gap_eV": 0.0, "band_gap_with_spin_orbit_eV": 0.0, "magnetic_order": "none"}, "notes_on_the_results": {"notes": ["HSE06 with spin–orbit coupling wasn't run, since so plain a metal would have no gap with it either.", "The remaining notes are on the crystal's structure and ground state.", "Spin–orbit coupling takes the ground state's density of states at the Fermi level from 0.82 to 0.66 per eV per atom. So large a change may come from a sharp peak, and is then unreliable."]}, "run_times": {"this_property": ["HSE06 single point with band energies (14 atoms, 32 k-points, bands at 2 k-points): 77 s on 16 vCPUs (Intel Xeon)."]}}